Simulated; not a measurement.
{"formula": "HoMoC2", "space_group": "Pnma", "property": "relaxed structure and formation energy", "method": {"name": "r²SCAN", "program": "our DFT code", "known_error": "On compounds of trivalent lanthanides with 4f in the core in our tests, it missed measured volumes by 1.5% and five formation enthalpies by 0.1 eV per atom on average. Its competing phases and elements may have used any of our builds. Put on one zero, their energies agreed within 0.13 meV per atom in nine of ten, but about one magnetic run in fifty ended in another state."}, "notes": ["A learned potential took the relaxation's first steps, and DFT finished it. No distortion of lower symmetry was looked for, except any that an order of spins or orbitals brings, so the crystal may be unstable against one.", "The hull is built from a list of measured and predicted phases of these elements, in the same method. Most of those were relaxed by a learned potential and then loosely by DFT, which in a few left the potential's cell as it was.", "The states at the Fermi level are averaged over about 0.1 eV.", "A label such as C1 counts that element's sites, in the structure's order.", "Our list of phases has no other structure of this formula, so none was compared.", "Ho is calculated as trivalent, with its 4f electrons held in the core, so their moment and levels are left out. Its PAW file is pslibrary's, regenerated with an added f projector that was set by agreement with VASP.", "Holding 4f in the core leaves false steps in formation energy from one lanthanide to the next. The energy above the hull mostly cancels these steps. A frozen 4f shell overstates the lanthanides' contraction."], "structure": {"cell": {"a": 5.679, "b": 3.366, "c": 10.731}, "sites": [["Ho", "4c", 0.0872, 0.25, 0.1377], ["Mo", "4c", 0.4001, 0.25, 0.8898], ["C", "4c", 0.1576, 0.25, 0.7528], ["C", "4c", 0.2243, 0.25, 0.4838]], "relaxed_in": "r²SCAN", "before_relaxation": {"source": "a calculated one from the Materials Project", "space_group": "Pnma", "cell": {"a": 5.691, "b": 3.379, "c": 10.775}, "sites": [["Ho", "4c", 0.0853, 0.25, 0.1374], ["Mo", "4c", 0.4022, 0.25, 0.8906], ["C", "4c", 0.1592, 0.25, 0.753], ["C", "4c", 0.2255, 0.25, 0.4853]]}}, "values": {"formation_energy_eV_per_atom": -0.404, "energy_above_hull_meV_per_atom": 21, "band_gap_eV": 0.0, "states_at_fermi_level_per_eV_per_atom": 0.34, "unenhanced_sommerfeld_coefficient_mJ_per_K2_per_mol_of_atoms": 0.8, "density_g_per_cm3": 9.23, "volume_Å3_per_atom": 12.82, "magnetic_order_without_4f_moments": "none", "dimensions_of_bonding": 3, "is_polar": false, "nearest_neighbours_Å": {"Mo–C": 2.01, "Ho–C": 2.44}, "neighbours": {"Ho": "7 C at 2.44 to 2.59 Å, 7 Mo at 3.19 to 3.38 Å and 6 Ho (2 at 3.37, 2 at 3.54 and 2 at 3.72 Å)", "Mo": "5 C at 2.01 to 2.29 Å, 4 Mo (2 at 3.12 and 2 at 3.37 Å) and 7 Ho at 3.19 to 3.38 Å [MoC₅ trigonal bipyramid]", "C1": "2 Mo at 2.01 and 2.12 Å (179° apart) and 4 Ho (2 at 2.48 and 2 at 2.54 Å)", "C2": "3 Mo (2 at 2.09 and 1 at 2.29 Å) and 3 Ho (1 at 2.44 and 2 at 2.59 Å)"}, "lowest_mixture_of_other_formulas": [{"formula": "Ho2Mo2C3", "space_group": "C2/m", "share_of_atoms": 0.875, "formation_energy_eV_per_atom": -0.485, "structure_is_from": "the Materials Project"}, {"formula": "C", "share_of_atoms": 0.125}], "energy_above_that_mixture_meV_per_atom": 21}, "notes_on_the_results": {"notes": ["Through its 7 C, Ho shares faces with 2 Ho, edges with 4 Ho and 7 Mo, and corners with 4 Ho and 3 Mo. Through its 5 C, Mo shares edges with 7 Ho and 2 Mo, and corners with 3 Ho and 4 Mo (Mo–C–Mo 108 to 179°).", "The formation energy is relative to hcp Ho (taken without spin, though weak 5d moments would lower that metal by about 20 meV per atom in r²SCAN with 4f frozen), bcc Mo and graphite.", "The relaxed crystal is itself among the listed phases, one from the Materials Project, and the Materials Project or the COD lists a sample in its space group.", "No lower state came from starting with parallel or opposed spins."]}, "run_times": {"relaxation_and_ground_state": ["The learned potential PET-OMat, first guess at the structure, which DFT may not use (16 atoms): 10 s on 4 vCPUs (AMD EPYC).", "Our DFT code, r²SCAN single point, 10 runs: from 7 s (16 atoms, 162 k-points, light settings) to 49 s (32 atoms, 72 k-points, spin-polarised, light settings) on 4 vCPUs, summing to 4.1 min.", "Our DFT code, r²SCAN single point, 2 runs (16 atoms): 5 s (162 k-points, spin-polarised, light settings) and 11 s (448 k-points) on 16 vCPUs (AMD EPYC).", "Our DFT code, r²SCAN relaxation (16 atoms, 210 k-points, 6 steps): 33 s on 4 vCPUs (Intel Xeon 6975P-C).", "Our DFT code, r²SCAN single point with band energies (16 atoms, 216 k-points, bands at 222 k-points): 41 s on 4 vCPUs (Intel Xeon 6975P-C).", "Together these used 26 vCPU-minutes."]}}